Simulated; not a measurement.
{"title": "Diffusion of Zn through β-W, as an interstitial", "series": ["Guests in β-W, between the sites", "Zn in elemental metals, between the sites"], "method": "Plane-wave PAW DFT in our DFT code, in a neutral periodic cell of the ideal crystal, of fixed size, at 0 K, with no zero-point energy or spin–orbit coupling. The learned potential PET-OMat-S 1.0 proposed starting structures, and gives none of the values. r²SCAN relaxed them with quicker settings: a 2×2×2 k-mesh, a smearing of 0.2 eV, coarser grids, larger cores for a host's late metals, and plane waves that fade out around 390 eV. r²SCAN's energies are single points at those structures, on a 5×5×5 mesh (interpolated from a coarser one) with that cutoff at 390 eV and a search for lower electronic and magnetic states, and are extrapolated from a smearing of 0.1 eV to none. PBEsol, RPBE and optB86b-vdW gave single points on the coarse mesh, with spin only where r²SCAN has moments and with those structures stretched to each one's own lattice, and take r²SCAN's correction for the mesh.", "search": "The potential found 6 forms and tried 23 paths between them. r²SCAN then made 10 relaxations, screened the saddles that could matter by single points, and made 3 climbing-image elastic bands, from bent starts. No saddle's vibrations were calculated. The search lets the guest push out a host atom that stays near, but adds no other defect to the ideal crystal. This is diffusion through the perfect lattice, while in a real film grain boundaries are often much faster.", "definitions": "The migration barrier is the highest saddle of the lowest path found on which the guest can travel without end, over the defect's lowest form. The highest saddle over the guest's own element is the solution energy plus the barrier. The guest comes from hexagonal close-packed Zn. A relaxation volume is by how much the defect would swell a free crystal, and directions are on the conventional cell's three axes.", "known_errors": "Against measurements, the main method's activation energies, by the lower of both routes, were 24% off on average (0.28 eV, and at worst 56% too low, for Ni in Zr) for 5 fast diffusers in Ti and Zr. Differences between guests in one host were off by 0.26 eV, which is 26% of their mean size, and 6 of the 6 over 0.3 eV had the right sign. That misses our mark for the values. The barrier wasn't checked apart from the other terms. In tests, a final mesh 1.6 times as dense moved 9 barriers by 0.01 eV on average (0.4% of their size, and 0.03 eV at most), and 21 vacancies' formation energies by 0.03 eV on average (1.4% of their size, and 0.13 eV at most). Cells of twice the size moved 14 barriers by 0.09 eV on average (3.0% of their size, and 0.39 eV at most), and 12 vacancies' formation energies by 0.07 eV on average (2.3% of their size, and 0.29 eV at most). VASP in our DFT code's place moved 7 barriers by 0.01 eV on average (0.3% of their size, and 0.02 eV at most), and 4 vacancies' formation energies by 0.01 eV on average (0.3% of their size, and 0.02 eV at most). The search can miss a lower path or form. Of 53 routes that a test searched again, twice as hard and with other potentials, 4 ended with a saddle or a resting form over 0.1 eV lower, and 2 with one that much higher, by up to 23% of the barrier. ", "host": {"name": "β-W", "structure": "A15 (the β phase)", "space_group": "Pm-3n (223)", "r²SCAN lattice constants, Å": [5.054, 5.054, 5.054], "r²SCAN bulk modulus, GPa": 314, "supercell": "128 sites, at least 14.29 Å from their images"}, "values": {"migration barrier, eV": {"r²SCAN": 0.3, "PBEsol": 0.35, "RPBE": 0.32, "optB86b-vdW": 0.35}, "solution energy, eV": {"r²SCAN": 6.85, "PBEsol": 6.64, "RPBE": 6.63, "optB86b-vdW": 6.53}, "highest saddle over the guest's own element, eV": {"r²SCAN": 7.14, "PBEsol": 6.99, "RPBE": 6.95, "optB86b-vdW": 6.88}, "highest saddle over the guest on a host's site, eV": {"r²SCAN": 6.09, "PBEsol": 6.01, "RPBE": 5.83, "optB86b-vdW": 5.86}, "directions": "That barrier is for travel in all three dimensions.", "agreement": "r²SCAN, PBEsol, RPBE and optB86b-vdW put the migration barrier from 0.30 to 0.35 eV, a spread of 17% of r²SCAN's value."}, "rates": {"about": "Each is log₁₀ of a rate in s⁻¹, as ν exp(−E/kT) with that functional's energy. ν is 1.9 THz, the frequency in a sine-shaped well of the limiting hop's r²SCAN height, length and mass. That leaves out the entropy and the number of equivalent hops, which can add two or more decades, and an error of 0.1 eV is 0.75 decades at 400 °C.", "one interstitial's passages over the highest saddle": {"100 °C": {"r²SCAN": 8.3, "PBEsol": 7.6, "RPBE": 7.9, "optB86b-vdW": 7.6}, "400 °C": {"r²SCAN": 10.0, "PBEsol": 9.7, "RPBE": 9.9, "optB86b-vdW": 9.7}, "800 °C": {"r²SCAN": 10.9, "PBEsol": 10.7, "RPBE": 10.8, "optB86b-vdW": 10.6}}}, "the lowest form, in r²SCAN": {"form": "The guest lies off the sites, 1.78 Å from the nearest.", "guest's nearest atoms' distances, Å": {"W": [2.27, 2.27, 2.27, 2.36, 2.36]}, "guest's Bader charge, e": -0.63, "guest's Bader volume, Å³": 11.9, "guest's moment, μB": 0.0, "relaxation volume, Å³": 17.5, "atoms around the guest (x y z from it, Å)": "W -0.01 1.60 -1.61; W 1.60 -0.01 1.61; W -1.61 -1.61 0.00; W 1.35 -1.37 -1.36; W -1.37 1.35 1.36; W 2.52 1.25 -1.27; W 1.25 2.52 1.28; W -2.53 1.27 -1.26; W -1.27 -1.29 -2.52; W 1.27 -2.54 1.26; W -1.29 -1.27 2.53"}, "the highest saddle, in r²SCAN": {"on a hop in which": "the guest moves 2.53 Å", "guest's nearest atoms' distances, Å": {"W": [2.17, 2.31, 2.34, 2.36, 2.58]}, "guest's Bader charge, e": -0.52, "guest's Bader volume, Å³": 11.5, "guest's moment, μB": 0.0, "relaxation volume, Å³": 18.0, "atoms around the guest (x y z from it, Å)": "W 2.13 0.05 -0.42; W -1.57 0.03 -1.70; W -1.60 -1.31 1.10; W -1.58 1.37 1.09; W 1.27 0.03 2.25; W 1.21 -2.44 0.96; W -0.05 -2.45 -1.54; W 1.21 2.50 0.96; W -0.05 2.51 -1.54; W 1.22 0.03 -2.82"}, "path": {"about": "Energies here are r²SCAN's with the quicker settings, over form A, which is the lowest with the final ones. These hops can be repeated without end, and each round advances the guest by 2.53 Å along [1 0 0] on average.", "forms": {"A": {"energy, eV": 0.0, "form": "The guest lies off the sites, 1.78 Å from the nearest."}}, "hops": [{"from": "A", "to": "A", "in which": "the guest moves 2.53 Å", "top, eV": 0.32}]}, "run_times": ["r²SCAN relaxation of the perfect supercell, in our DFT code (128 atoms): 149 s on 16 vCPUs (AMD EPYC).", "r²SCAN single points at the full cutoff, on the fine mesh with a search for lower electronic states, and on the coarse mesh, in our DFT code (128 atoms): 1,585 s on 16 vCPUs (AMD EPYC).", "single points in PBEsol, RPBE, optB86b-vdW, in our DFT code (128 atoms): 244 s on 8 vCPUs (AMD EPYC).", "relaxations of a reference crystal or molecule in each functional, in our DFT code, 6 runs (1 to 8 atoms): 4 to 27 s each on 8 vCPUs (AMD EPYC, Intel Xeon).", "a search for forms and paths with the learned potential PET-OMat-S 1.0, which only proposes structures (129 atoms): 418 s on 8 vCPUs (Intel Xeon).", "a stretch of the search for the lowest path, which is many r²SCAN relaxations and elastic bands, in our DFT code (129 atoms): 153 s on one H100.", "r²SCAN single points at the full cutoff, on the fine mesh with a search for lower electronic states, and on the coarse mesh, in our DFT code, 3 runs (129 atoms): 41 to 44 s each on one H100.", "single points in PBEsol, RPBE, optB86b-vdW, in our DFT code (129 atoms): 29 s on one H100."]}